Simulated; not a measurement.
{"formula": "BaBi3Fe3TiO12", "space_group": "R3", "property": "phonon spectrum", "method": {"name": "harmonic phonons by finite displacements in r²SCAN+U", "program": "The DFT code for the forces and phonopy 4.13 for the interpolation, with our own scripts for the force constants and sums", "known_error": "In our tests of r²SCAN on magnetic insulators, mostly with a U, the highest optical frequency at Γ, without any longitudinal shift, was typically 1% from the measured one and at worst 35% (17 crystals), and the entropy, which lacks the spins' part, up to 22% too low (4)."}, "notes": ["The force constants are from frozen waves at 4 distinct wavevectors, on a superlattice that is at least 11 Å across.", "The LO–TO splitting is from Born charges and ε∞ found by perturbation theory with PBEsol+U, on the crystal as relaxed in PBEsol+U, with a U of 3.5 eV on Fe, so the longitudinal modes and the highest frequency are less sure than the rest.", "The optical frequencies at Γ are without the shift of the longitudinal modes.", "The sums over the modes are given whether or not the crystal survives to each temperature, and leave out anharmonicity, thermal expansion and the spins' part.", "An instability between the calculated wavevectors could be missed, as could a weak one to a uniform strain.", "The Debye temperature is that of a Debye spectrum with the same mean frequency, and can lie far from the usual one, which rests on the sound waves.", "The dispersion's lines are in the reciprocal axes of the conventional cell, and run from Γ up to the wave that doubles the primitive cell. A point with * is interpolated, which is least sure for the lowest branches, and can make a real mode imaginary. At ζ = 0 the longitudinal modes have their shift for that direction.", "Wavevectors q are in the reciprocal axes of the conventional cell.", "The vibrations are calculated without spin–orbit coupling, which can shift them with such heavy atoms.", "The remaining notes are on the crystal's structure and ground state.", "In our tests on oxides, the gap in r²SCAN with a U missed measured ones by 0.5 eV on average, and was about as often too wide as too narrow.", "r²SCAN+U can choose the wrong magnetic order, or give one to a crystal that really has none."], "structure": {"cell": {"a": 5.623, "c": 27.9}, "sites": [["Ba", "3a", 0, 0, 0.0004], ["Bi", "3a", 0, 0, 0.2341], ["Bi", "3a", 0, 0, 0.4846], ["Bi", "3a", 0, 0, 0.7337], ["Fe", "3a", 0, 0, 0.1264], ["Fe", "3a", 0, 0, 0.3748], ["Fe", "3a", 0, 0, 0.877], ["Ti", "3a", 0, 0, 0.6197], ["O", "9b", 0.0037, 0.4444, 0.2555], ["O", "9b", 0.1135, 0.7621, 0.8428], ["O", "9b", 0.1238, 0.3475, 0.0918], ["O", "9b", 0.1543, 0.7997, 0.3422]], "relaxed_in": "r²SCAN+U (U = 2.5 eV on Fe and 1.4 eV on Ti)", "starting_structure": "a calculated one from the Materials Project"}, "values": {"has_imaginary_modes": false, "highest_frequency_cm-1": 771, "optical_frequencies_at_gamma_cm-1": [48, 48, 58, 58, 96, 96, 99, 102, 118, 139, 139, 147, 175, 175, 196, 211, 211, 220, 224, 240, 240, 247, 247, 250, 259, 266, 266, 272, 272, 280, 304, 316, 316, 329, 337, 337, 366, 366, 377, 377, 406, 406, 436, 437, 437, 452, 452, 488, 502, 502, 518, 550, 556, 556, 629, 662, 758], "highest_longitudinal_frequency_at_gamma_cm-1": 770, "frequencies_at_zone_boundary_cm-1": {"q = (0, 0, 3/2)": [32, 32, 35, 35, 62, 62, 78, 87, 101, 101, 101, 115, 137, 137, 166, 166, 168, 185, 211, 217, 217, 220, 240, 240, 252, 252, 255, 269, 269, 272, 272, 272, 287, 310, 310, 310, 338, 338, 368, 368, 374, 374, 404, 404, 430, 430, 430, 469, 469, 485, 494, 494, 502, 530, 556, 556, 596, 625, 668, 771], "q = (0, 1/2, 1)": [48, 51, 62, 69, 73, 78, 80, 85, 97, 99, 106, 118, 142, 145, 157, 167, 180, 188, 199, 204, 223, 238, 240, 244, 250, 253, 262, 276, 280, 283, 289, 292, 301, 314, 320, 321, 335, 351, 357, 365, 379, 392, 398, 408, 433, 438, 448, 459, 463, 474, 492, 497, 505, 515, 561, 566, 609, 634, 690, 735], "q = (1/2, 0, 1/2)": [49, 52, 64, 67, 73, 78, 83, 90, 97, 101, 106, 120, 141, 150, 155, 174, 189, 192, 206, 209, 221, 226, 233, 237, 242, 255, 258, 266, 282, 286, 290, 302, 304, 315, 321, 327, 337, 349, 356, 360, 367, 395, 399, 412, 429, 443, 450, 458, 470, 474, 486, 495, 501, 516, 558, 570, 614, 633, 689, 733]}, "dispersion_cm-1": {"(ζ, 0, 0)": {"ζ = 0": [0, 0, 0, 48, 49, 58, 59, 96, 99, 102, 111, 118, 139, 147, 159, 175, 180, 196, 211, 213, 221, 224, 240, 241, 247, 250, 259, 260, 266, 272, 273, 280, 300, 304, 316, 329, 334, 337, 362, 366, 372, 377, 405, 406, 428, 436, 437, 443, 452, 457, 488, 502, 518, 524, 550, 555, 629, 637, 662, 758], "ζ = 3/4*": [40, 52, 56, 61, 67, 70, 84, 94, 98, 101, 111, 114, 137, 151, 164, 169, 181, 192, 203, 211, 218, 225, 236, 240, 248, 254, 257, 267, 272, 277, 283, 290, 296, 310, 316, 325, 332, 348, 362, 367, 369, 385, 400, 403, 431, 436, 441, 453, 470, 481, 493, 495, 504, 522, 556, 563, 612, 642, 666, 750], "ζ = 3/2": [48, 51, 62, 69, 73, 78, 80, 85, 97, 99, 106, 118, 142, 145, 157, 167, 180, 188, 199, 204, 223, 238, 240, 244, 250, 253, 262, 276, 280, 283, 289, 292, 301, 314, 320, 321, 335, 351, 357, 365, 379, 392, 398, 408, 433, 438, 448, 459, 463, 474, 492, 497, 505, 515, 561, 566, 609, 634, 690, 735]}, "(ζ, ζ, 0)": {"ζ = 0": [0, 0, 0, 48, 49, 58, 59, 96, 99, 102, 111, 118, 139, 147, 159, 175, 180, 196, 211, 213, 221, 224, 240, 241, 247, 250, 259, 260, 266, 272, 273, 280, 300, 304, 316, 329, 334, 337, 362, 366, 372, 377, 405, 406, 428, 436, 437, 443, 452, 457, 488, 502, 518, 524, 550, 555, 629, 637, 662, 758], "ζ = 1/3*": [57, 59, 65, 73, 76, 79, 81, 83, 93, 100, 112, 120, 160, 165, 167, 174, 180, 193, 196, 201, 214, 220, 223, 240, 255, 260, 263, 277, 280, 290, 294, 298, 304, 316, 321, 329, 344, 349, 357, 361, 378, 384, 398, 409, 428, 433, 435, 449, 465, 486, 492, 501, 507, 512, 565, 576, 611, 629, 693, 727], "ζ = 1/2": [48, 51, 62, 69, 73, 78, 80, 85, 97, 99, 106, 118, 142, 145, 157, 167, 180, 188, 199, 204, 223, 238, 240, 244, 250, 253, 262, 276, 280, 283, 289, 292, 301, 314, 320, 321, 335, 351, 357, 365, 379, 392, 398, 408, 433, 438, 448, 459, 463, 474, 492, 497, 505, 515, 561, 566, 609, 634, 690, 735]}, "(0, 0, ζ)": {"ζ = 0": [0, 0, 0, 48, 48, 58, 58, 96, 96, 100, 102, 118, 139, 139, 166, 175, 175, 198, 211, 211, 221, 227, 240, 240, 247, 247, 253, 259, 266, 266, 273, 273, 281, 316, 316, 316, 337, 337, 366, 366, 377, 377, 406, 406, 425, 437, 437, 452, 452, 487, 493, 502, 502, 527, 555, 555, 583, 630, 668, 770], "ζ = 3/4*": [18, 19, 42, 45, 46, 59, 62, 96, 99, 100, 101, 117, 135, 142, 167, 168, 172, 192, 212, 213, 216, 224, 239, 240, 249, 251, 252, 266, 266, 269, 271, 273, 282, 312, 313, 314, 337, 338, 365, 370, 375, 376, 403, 407, 428, 431, 434, 460, 462, 486, 498, 498, 499, 528, 556, 556, 589, 628, 668, 770], "ζ = 3/2": [32, 32, 35, 35, 62, 62, 78, 87, 101, 101, 101, 115, 137, 137, 166, 166, 168, 185, 211, 217, 217, 220, 240, 240, 252, 252, 255, 269, 269, 272, 272, 272, 287, 310, 310, 310, 338, 338, 368, 368, 374, 374, 404, 404, 430, 430, 430, 469, 469, 485, 494, 494, 502, 530, 556, 556, 596, 625, 668, 771]}}, "density_of_states": {"bin_width_cm-1": 40, "percent_of_modes": [1, 10, 10, 4, 7, 8, 10, 9, 7, 6, 6, 6, 6, 2, 2, 3, 1, 1, 2, 0]}, "mean_frequency_cm-1": 303, "mean_frequency_by_element_cm-1": {"Ba": 121, "Bi": 95, "Fe": 245, "Ti": 325, "O": 383}, "debye_temperature_of_the_mean_frequency_K": 582, "widest_gap_cm-1": 34, "branch_groups": [{"branches": 12, "range_cm-1": [0, 120], "kinetic_energy_percent": {"Bi": 66, "Ba": 19}}, {"branches": 32, "range_cm-1": [135, 412], "kinetic_energy_percent": {"O": 64, "Fe": 24}}, {"branches": 10, "range_cm-1": [423, 530], "kinetic_energy_percent": {"O": 93}}, {"branches": 2, "range_cm-1": [548, 576], "kinetic_energy_percent": {"O": 85, "Ti": 11}}, {"branches": 2, "range_cm-1": [583, 649], "kinetic_energy_percent": {"O": 94}}, {"branches": 1, "range_cm-1": [661, 693], "kinetic_energy_percent": {"O": 87, "Ti": 11}}, {"branches": 1, "range_cm-1": [727, 771], "kinetic_energy_percent": {"O": 93}}], "zero_point_energy_meV_per_atom": 56.4, "vibrational_free_energy_meV_per_atom": {"50 K": 56, "100 K": 54, "200 K": 42, "298 K": 22, "600 K": -77, "1000 K": -266}, "vibrational_entropy_J_per_K_mol_atoms": {"50 K": 2.3, "100 K": 6.7, "200 K": 15.8, "298 K": 23.2, "600 K": 38.8, "1000 K": 51.1}, "isochoric_heat_capacity_J_per_K_mol_atoms": {"50 K": 4.1, "100 K": 9.3, "200 K": 16.8, "298 K": 20.3, "600 K": 23.6, "1000 K": 24.4}, "isochoric_specific_heat_at_298_K_J_per_g_K": 0.347, "mean_on_site_force_constant_N_per_m": {"Ba": 140, "Bi": 175, "Fe": 231, "Ti": 367, "O": 160}, "rms_displacement_along_one_axis_at_298_K_Å": {"Ba": 0.075, "Bi": 0.087, "Fe": 0.073, "Ti": 0.067, "O": 0.089}, "rms_displacement_along_one_axis_at_0_K_Å": {"Ba": 0.034, "Bi": 0.033, "Fe": 0.039, "Ti": 0.038, "O": 0.058}, "rms_displacement_by_axis_at_298_K_Å": {"Ba": {"c": 0.079, "perpendicular to c": 0.074}, "Bi": {"c": 0.072, "perpendicular to c": 0.094}, "Fe": {"c": 0.072, "perpendicular to c": 0.074}, "Ti": {"c": 0.063, "perpendicular to c": 0.068}, "O": {"c": 0.085, "perpendicular to c": 0.091}}}, "ground_state": {"method": "r²SCAN+U", "program": "dft", "energy_above_hull_meV_per_atom": 20, "magnetic_order": "antiferromagnetic"}, "notes_on_the_results": {"notes": ["The zone's boundary is listed only where a wave doubles the cell. The softest mode there has 67% of its kinetic energy on Bi and 11% on Ba, and moves the atoms mostly perpendicular to c. Bi moves furthest.", "The forces are those of its calculated antiferromagnetic order at 0 K."]}, "run_times": {"this_property": ["r²SCAN+U single point, 181 runs (spin-polarised): from 33 s (40 atoms, 64 k-points) to 5.8 min (80 atoms, 32 k-points) on 16 vCPUs, summing to 6.2 h.", "PBEsol+U single point, 2 runs (40 atoms, spin-polarised): 11 s (16 k-points) and 42 s (98 k-points) on 4 vCPUs (Intel Xeon 6975P-C).", "PBEsol+U relaxation (40 atoms, 16 k-points, spin-polarised, 8 steps): 70 s on 4 vCPUs (Intel Xeon Platinum 8488C).", "PBEsol+U single point with band energies (40 atoms, 98 k-points, bands at 45 k-points, spin-polarised): 2.2 min on 4 vCPUs (Intel Xeon 6975P-C).", "PBEsol+U single point with band energies (40 atoms, 98 k-points, bands at 26 k-points, spin-polarised): 31 s on 16 vCPUs (AMD EPYC).", "PBEsol+U DFPT permittivity and Born charges with their ground state (40 atoms, 49 k-points, further k-points of its own for the field's response, spin-polarised): 89 s on 16 vCPUs (AMD EPYC).", "phonopy, phonon spectrum and thermal properties from given force constants (20 atoms): 9 s on 4 vCPUs (AMD EPYC).", "phonopy, phonon density of states from given force constants (20 atoms): 5 s on 4 vCPUs (AMD EPYC).", "phonopy, phonon dispersion from given force constants (20 atoms): 2 s on 4 vCPUs (AMD EPYC).", "Together these used 99 vCPU-hours."]}}